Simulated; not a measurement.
{"series": "Fe adatoms on faces of Pt", "what_changes": "the face", "about": "These values are gathered from the members' own records, and the series may have further members that aren't given here. A pair of members is compared in the methods that have both. The methods disagree on it if two put it in opposite orders, each by more than any stated margin, and it's otherwise too close to tell if one is within that margin. Signs are counted likewise. A percentage is null where the mean size is within the margin. Agreement between methods doesn't show that they're right.", "quantities": [{"quantity": "barrier for hopping, in the easiest direction, in eV", "methods_and_checks": ["Plane-wave PAW in the DFT code. Sites and paths were searched on a learned potential that was corrected to each member's first method, and were converged in every semilocal one, while any hybrid's values are single points. A barrier for hopping is the highest saddle on the lowest route that was found from the adatom's lowest site to a copy of it, less that site's energy. On flat faces, mostly of metals, r²SCAN+rVV10's barriers have a median error of 26% against 87 measurements, which misses our mark of 20%."], "members": [{"member": "Pt(100)", "r²SCAN+rVV10": 1.295, "PBEsol": 1.236, "RPBE": 1.103}, {"member": "Pt(111)", "note": "Its own record lists a doubt.", "r²SCAN+rVV10": 0.231, "PBEsol": 0.225, "RPBE": 0.204}], "agreement": {"margin": 0.02, "all methods": {"on_each_member's_sign": {"agree": 2, "disagree": 0}, "on_each_pair's_order": {"agree": 1, "disagree": 0}}, "PBEsol against r²SCAN+rVV10": {"on_each_member's_sign": {"agree": 2, "disagree": 0}, "on_each_pair's_order": {"agree": 1, "disagree": 0}, "mean_difference": -0.0325, "mean_absolute_difference_as_percent_of_the_mean_size": 4.3, "mean_absolute_difference_in_changes_between_members_as_percent_of_their_mean_size": 5.0}, "RPBE against r²SCAN+rVV10": {"on_each_member's_sign": {"agree": 2, "disagree": 0}, "on_each_pair's_order": {"agree": 1, "disagree": 0}, "mean_difference": -0.109, "mean_absolute_difference_as_percent_of_the_mean_size": 14.4, "mean_absolute_difference_in_changes_between_members_as_percent_of_their_mean_size": 15.5}}}, {"quantity": "adsorption energy, in eV", "methods_and_checks": ["Plane-wave PAW in the DFT code. Sites and paths were searched on a learned potential that was corrected to each member's first method, and were converged in every semilocal one, while any hybrid's values are single points. An adsorption energy is from the clean slab and the free atom, and is negative where the atom binds. Against 26 measured adsorption energies of metal atoms, nearly all on metals, r²SCAN+rVV10's median error is 26% (0.53 eV; always guessing the measured median gives 15%), and it binds too strongly in 21. That misses our mark of 10%."], "members": [{"member": "Pt(100)", "r²SCAN+rVV10": -5.677, "PBEsol": -5.914, "RPBE": -4.712}, {"member": "Pt(111)", "note": "Its own record lists a doubt.", "r²SCAN+rVV10": -4.682, "PBEsol": -4.916, "RPBE": -3.896}], "agreement": {"margin": 0.02, "all methods": {"on_each_member's_sign": {"agree": 2, "disagree": 0}, "on_each_pair's_order": {"agree": 1, "disagree": 0}}, "PBEsol against r²SCAN+rVV10": {"on_each_member's_sign": {"agree": 2, "disagree": 0}, "on_each_pair's_order": {"agree": 1, "disagree": 0}, "mean_difference": -0.236, "mean_absolute_difference_as_percent_of_the_mean_size": 4.5, "mean_absolute_difference_in_changes_between_members_as_percent_of_their_mean_size": 0.3}, "RPBE against r²SCAN+rVV10": {"on_each_member's_sign": {"agree": 2, "disagree": 0}, "on_each_pair's_order": {"agree": 1, "disagree": 0}, "mean_difference": 0.876, "mean_absolute_difference_as_percent_of_the_mean_size": 16.9, "mean_absolute_difference_in_changes_between_members_as_percent_of_their_mean_size": 18.0}}}]}